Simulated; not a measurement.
{"formula": "BiSn3S6", "space_group": "P2_1/m", "property": "electric field gradients and quadrupole couplings", "method": {"name": "r²SCAN+rVV10", "program": "dft", "known_error": "In our tests on 74 crystals, 83 quadrupole couplings of various elements lay typically 10% from the measured ones, and within 25% four times in five, though small ones can be far off."}, "notes": ["The gradients are for atoms at rest. Vzz is the tensor's principal value of largest size. A coupling is the size of eQVzz/h, for the isotope's tabulated quadrupole moment Q (Stone, IAEA, INDC(NDS)-0833, 2021, and for Bi arXiv:2503.19488). A site's number counts its element's sites in the structure's order. The gradients are calculated with harder PAW data than usual, which can change the gradients at elements other than Bi by about a tenth.", "Spin–orbit coupling is left out, which can move the gradients at and beside Bi and Sn. In our tests it moved some heavy elements' by next to nothing, and Bi's in Bi₂Se₃ by over half."], "caution": "Some of these results are doubtful; see the notes after them.", "values": {"sites": {"Bi": {"Vzz_1e21_V_per_m2": 14.1, "asymmetry": 0.27, "Vzz_axis": "at 80° to its shortest bond (to S)", "isotope": "209Bi", "quadrupole_coupling_size_MHz": 144, "highest_NQR_line_MHz": 23.8}, "Sn1": {"Vzz_1e21_V_per_m2": -5.84, "asymmetry": 0.6}, "Sn2": {"Vzz_1e21_V_per_m2": -9.56, "asymmetry": 0.91}, "Sn3": {"Vzz_1e21_V_per_m2": 4.03, "asymmetry": 0.31}, "S1": {"Vzz_1e21_V_per_m2": 4.18, "asymmetry": 0.83, "isotope": "33S", "quadrupole_coupling_size_MHz": 7.01, "highest_NQR_line_MHz": 3.89}, "S2": {"Vzz_1e21_V_per_m2": 5.16, "asymmetry": 0.25, "isotope": "33S", "quadrupole_coupling_size_MHz": 8.66, "highest_NQR_line_MHz": 4.38}, "S3": {"Vzz_1e21_V_per_m2": 6.24, "asymmetry": 0.23, "isotope": "33S", "quadrupole_coupling_size_MHz": 10.5, "highest_NQR_line_MHz": 5.28}, "S4": {"Vzz_1e21_V_per_m2": -3.99, "asymmetry": 0.2, "isotope": "33S", "quadrupole_coupling_size_MHz": 6.7, "highest_NQR_line_MHz": 3.37}, "S5": {"Vzz_1e21_V_per_m2": -3.17, "asymmetry": 0.53, "isotope": "33S", "quadrupole_coupling_size_MHz": 5.32, "highest_NQR_line_MHz": 2.78}, "S6": {"Vzz_1e21_V_per_m2": -4.53, "asymmetry": 0.89, "isotope": "33S", "quadrupole_coupling_size_MHz": 7.6, "highest_NQR_line_MHz": 4.27}}}, "structure": {"cell": {"a": 10.108, "b": 3.8, "c": 12.986, "beta": 101.24}, "sites": [["Bi", "2e", 0.1732, 0.25, 0.4619], ["Sn", "2e", 0.3515, 0.25, 0.9288], ["Sn", "2e", 0.5818, 0.25, 0.6841], ["Sn", "2e", 0.9436, 0.25, 0.2046], ["S", "2e", 0.037, 0.25, 0.6377], ["S", "2e", 0.1044, 0.25, 0.9387], ["S", "2e", 0.2345, 0.25, 0.2615], ["S", "2e", 0.6046, 0.25, 0.9291], ["S", "2e", 0.6382, 0.25, 0.487], ["S", "2e", 0.6847, 0.25, 0.2087]], "relaxed_in": "r²SCAN+rVV10", "starting_structure": "a calculated one from the Alexandria database"}, "ground_state": {"method": "r²SCAN+rVV10", "program": "dft", "energy_above_hull_meV_per_atom": 67, "magnetic_order": "none"}, "notes_on_the_results": {"notes": ["By Löwdin's projections, Bi's p orbital along the axis of Vzz holds 0.70 electrons, and the two across it 0.74 each on average. These counts move charge from anions to cations, so they compare only between sites with like neighbours, and to about 0.03 electron. In our tests an imbalance of under 0.2 electron followed the gradient poorly.", "At Sn1, Sn2, Sn3, S1, S2, S3, S4, S5 and S6, a coarser mesh of k-points may change the gradient by up to a quarter, or by 0.04 × 10²¹ V/m² where it is small.", "Where the asymmetry is near 1, Vzz's sign and axis say little."]}, "run_times": {"this_property": ["r²SCAN+rVV10 single point with electric field gradients, 2 runs (20 atoms, 800 eV cutoff): 74 s (180 k-points) and 1.8 min (400 k-points) on 16 vCPUs (AMD EPYC).", "r²SCAN+rVV10 single point (20 atoms, 180 k-points): 33 s on 16 vCPUs (AMD EPYC).", "Together these used 57 vCPU-minutes."]}}